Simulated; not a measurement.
{"formula": "YbRe2O8", "space_group": "P-3m1", "property": "one free layer's structure and bands, and the energy to peel it off the crystal", "method": {"name": "r²SCAN+rVV10, with HSE06 for the gap that is marked so", "program": "dft", "known_error": "In our tests its exfoliation energies lay within the wide scatter of measurements for three crystals and 35% under the one measurement for a fourth, the gaps of 11 monolayers were on average a fifth narrower than tunnelling spectra give on a substrate (which itself narrows them), and the ionisation energies of three dichalcogenides were within 0.15 eV of the usual values on a substrate, so that with the narrow gaps their affinities came out 0.4 to 0.6 eV too large, while wide-gap BN's ionisation energy was 1.5 eV too small. Those tests were all without HSE06."}, "notes": ["Energies are for each Å² that the layer has in the crystal.", "The layer's other figures leave out spin–orbit coupling.", "The shortest contact between the crystal's layers is O–O.", "The layer was relaxed with about 14 Å of vacuum between its images, keeping its symmetry, and wasn't tested for distortions or unstable vibrations. Its cell is converged to about 0.3% by its stress, with any steps made between relaxations in fixed cells.", "The space group and the ground state are the bulk crystal's, as are the sizes of the errors in the later notes, though their warnings about the method hold for the layer too.", "The remaining notes are on the crystal's structure and ground state.", "r²SCAN binds trivalent Yb too weakly, by about 0.6 eV for each Yb atom beyond its usual error, and divalent YbCl₂ by 0.4, in our tests against measurement.", "r²SCAN puts ytterbium's filled 4f states too high, so the real gap may be much wider than r²SCAN's.", "With spin–orbit coupling a gap in r²SCAN+rVV10 is usually too narrow, so it needn't be nearer the real one than the gap without."], "caution": "Some of these results are doubtful; see the notes after them.", "structure": {"free_layer": {"layer_group_in_its_standard_setting": "p-3m1", "cell": {"a": 6.113, "b": 6.113, "gamma": 120.0}, "columns": ["element", "x", "y", "height_Å"], "atoms": [["Yb", 0.0, 0.0, 0.0], ["Re", 0.3333, 0.6667, -1.843], ["Re", 0.6667, 0.3333, 1.843], ["O", 0.3333, 0.6667, -3.538], ["O", 0.1777, 0.3553, -1.26], ["O", 0.1777, 0.8223, -1.26], ["O", 0.6447, 0.8223, -1.26], ["O", 0.3553, 0.1777, 1.26], ["O", 0.8223, 0.1777, 1.26], ["O", 0.8223, 0.6447, 1.26], ["O", 0.6667, 0.3333, 3.538]], "relaxed_in": "r²SCAN+rVV10"}, "bulk_crystal": {"cell": {"a": 6.244, "c": 4.91}, "sites": [["Yb", "1a", 0, 0, 0], ["Re", "2d", "1/3", "2/3", 0.3462], ["O", "2d", "1/3", "2/3", 0.695], ["O", "6i", 0.1795, 0.8205, 0.2403]], "relaxed_in": "r²SCAN+rVV10", "starting_structure": "a calculated one from the Open Quantum Materials Database"}}, "values": {"exfoliation_energy_meV_per_Å2": 26.4, "exfoliation_energy_meV_per_atom": 81, "layer_band_gap_eV": 0.39, "layer_gap_is_direct": null, "layer_least_direct_gap_eV": 0.42, "layer_least_direct_gap_at": "Γ", "layer_band_gap_hse06_eV": 1.27, "layer_band_gap_with_spin_orbit_eV": 0.07, "layer_ionisation_energy_eV": 5.03, "layer_electron_affinity_eV": 4.65, "layer_magnetic_order": "none", "layer_thickness_between_outermost_nuclei_Å": 7.08, "layer_strain_when_freed_percent": -2.1, "layer_spacing_in_the_crystal_Å": 4.91, "shortest_contact_between_layers_Å": 3.14}, "ground_state": {"method": "r²SCAN+rVV10", "program": "dft", "energy_above_hull_meV_per_atom": 16, "magnetic_order": "none"}, "notes_on_the_results": {"notes": ["The layer's gap comes out indirect, with its valence top at M and its conduction bottom at Γ, but by under 0.1 eV, too little for the method to settle.", "In HSE06, by the DFT code, at the same positions and without spin–orbit coupling, the layer's gap is 1.27 eV, direct or nearly so. The crystal's gap in HSE06 is 1.07 eV.", "In the DFT code's r²SCAN+rVV10, the layer's gap is 0.07 eV with spin–orbit coupling and 0.39 eV without. The gaps alone don't show whether it has inverted the bands.", "The remaining notes are on the crystal's structure and ground state.", "The crystal's relaxation began in space group P-3 with 11 atoms in the primitive cell, and ended within 0.03 Å of the higher symmetry of space group P-3m1.", "Spin–orbit coupling takes the ground state's density of states at the Fermi level from 0.00 to 2.56 per eV per atom."]}, "run_times": {"this_property": ["r²SCAN+rVV10 single point, 4 runs (11 atoms): from 11 s (200 k-points) to 20 s (25 k-points, cell with vacuum) on 4 vCPUs (Intel Xeon), summing to 62 s.", "r²SCAN+rVV10 single point (11 atoms, 200 k-points): 8 s on 16 vCPUs (Intel Xeon).", "r²SCAN+rVV10 relaxation in a fixed cell, 4 runs (11 atoms, 25 k-points, cell with vacuum): from 4 s (4 steps) to 9 s (6 steps) on 16 vCPUs, summing to 25 s.", "r²SCAN+rVV10 single point with band energies, 4 runs (11 atoms, 25 k-points, cell with vacuum): from 5 s to 12 s (both of those: bands at 32 k-points) on 16 vCPUs, summing to 33 s.", "HSE06 single point with band energies (11 atoms, 36 k-points, bands at 4 k-points, cell with vacuum): 2.6 min on 32 vCPUs (Intel Xeon).", "HSE06 single point with band energies (11 atoms, 150 k-points, bands at 3 k-points): 48 s on 16 vCPUs (AMD EPYC).", "r²SCAN+rVV10+SOC single point with band energies, 2 runs (11 atoms, 36 k-points, cell with vacuum): 16 s (bands at 9 k-points) and 21 s (with a search for the band edges over many further k-points) on 16 vCPUs (Intel Xeon).", "Together these used 2.1 vCPU-hours."]}}